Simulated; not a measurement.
{"formula": "HfTiAuN", "space_group": "Cmcm", "property": "electric field gradients and quadrupole couplings", "method": {"name": "r²SCAN", "program": "dft", "known_error": "These runs use's own PAW data, which differ from the ground state's."}, "notes": ["The gradients are for atoms at rest. Vzz is the tensor's principal value of largest size. A coupling is the size of eQVzz/h, for the isotope's tabulated quadrupole moment Q (Stone, IAEA, INDC(NDS)-0833, 2021).", "Spin–orbit coupling is left out, which can move the gradients at and beside Hf and Au. In our tests it moved some heavy elements' by next to nothing, and Bi's in Bi₂Se₃ by over half."], "caution": "Some of these results are doubtful; see the notes after them.", "structure": {"cell": {"a": 3.122, "b": 17.064, "c": 4.313}, "sites": [["Hf", "4c", 0, 0.1122, 0.25], ["Ti", "4c", 0, 0.2837, 0.25], ["Au", "4c", 0, 0.4503, 0.25], ["N", "4c", 0, 0.7024, 0.25]], "relaxed_in": "r²SCAN", "starting_structure": "a calculated one from the Open Quantum Materials Database"}, "values": {"sites": {"Hf": {"Vzz_1e21_V_per_m2": -14.4, "asymmetry": 0.57, "isotope": "177Hf", "quadrupole_coupling_size_MHz": 1176, "highest_NQR_line_MHz": 244}, "Ti": {"Vzz_1e21_V_per_m2": 0.92, "asymmetry": 0.02, "isotope": "49Ti", "quadrupole_coupling_size_MHz": 5.47, "highest_NQR_line_MHz": 1.17}, "Au": {"Vzz_1e21_V_per_m2": 30.2, "asymmetry": 0.13, "Vzz_axis": "along a", "isotope": "197Au", "quadrupole_coupling_size_MHz": 399, "highest_NQR_line_MHz": 200}, "N": {"Vzz_1e21_V_per_m2": -0.82, "asymmetry": 0.9, "isotope": "14N", "quadrupole_coupling_size_MHz": 0.408, "highest_NQR_line_MHz": 0.397}}}, "ground_state": {"method": "r²SCAN", "program": "dft", "energy_above_hull_meV_per_atom": 0, "magnetic_order": "none"}, "notes_on_the_results": {"notes": ["By Löwdin's projections in the DFT code, Au's d orbitals hold 9.53 electrons, and dxy + dx²−y² − (dxz + dyz)/2 − dz² is −0.07, with z along the axis of Vzz. These counts move charge from anions to cations, so they compare only between sites with like neighbours, and to about 0.03 electron. A positive imbalance makes Vzz more positive, but uneven p orbitals, which aren't counted, often outweigh it.", "The gradient at Au is less sure than the known error says. Those of linear gold(I) were 11 to 38% too small, and those of square-planar gold(III) up to 1.9 mm/s off, most of all where the measured one is near zero.", "At Hf, Ti and N, a coarser mesh of k-points may change the gradient by up to a quarter, or by 0.04 × 10²¹ V/m² where it is small.", "Where the asymmetry is near 1, Vzz's sign and axis say little."]}, "run_times": {"this_property": ["r²SCAN single point with electric field gradients (8 atoms, 3,600 k-points): 4.0 min on 4 vCPUs (Intel Xeon).", "r²SCAN single point with electric field gradients on a coarser k-mesh as a check (8 atoms, 1,600 k-points): 2.7 min on 4 vCPUs (Intel Xeon).", "r²SCAN single point (8 atoms, 960 k-points): 52 s on 4 vCPUs (AMD EPYC).", "Together these used 30 vCPU-minutes."]}}